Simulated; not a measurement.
{"fragment": "SiC", "formula": "SiC", "face": "C54-TiSi₂(111)", "about": "Part of a survey of atoms and small clusters of C, B, Si and P, some with N or O, which a precursor or co-reactant might leave in the thermal atomic layer deposition of TiSi2 on itself. The slab was cut from the crystal at rev-vdW-DF2's lattice (a = 4.805, b = 8.267, c = 8.541 Å), and is 6.9 Å thick, with its lowest 42% of atoms held and Si outermost. In rev-vdW-DF2 it had the lowest surface energy of 26 endings of 9 low-index faces that aren't polar, each in its smallest cell, at chemical potentials midway between those of the film's equilibria with its two neighbouring solids. In rev-vdW-DF2's tests of this slab with Cl, CO and an adatom, a finer k-mesh than the energies' moved an energy of adsorption by up to 0.01 eV (1.1%), a wider cell (where the site was the same) by 0.006 eV (0.5%), and more held layers by 0.04 eV (3.5%), where the percentages are of those energies' mean size. The film is taken to be this form of the crystal, though it may grow in another, or be amorphous.", "method": "Plane-wave PAW DFT. rev-vdW-DF2 made the structures and vibrations, from starts that learned potentials proposed, and r²SCAN+rVV10, optB88-vdW and RPBE are single points on those structures. optB88-vdW is close kin to rev-vdW-DF2, so their agreement shows little, and RPBE has no dispersion, so it binds large fragments too weakly. A star marks what is adsorbed. Each fragment is alone in its cell on a clean face, where a film that grows is crowded and rough. Energies are electronic, with no zero-point energy unless they say so. The slab is Ti24Si48, with its lowest 30 atoms held, in a cell of 1.36 nm² by 20 Å, with a dipole correction. Its k-mesh is 2×2 shifted for structures and 3×3 for energies, which are extrapolated from a Gaussian smearing of 0.2 eV. Each energy had a search for lower electronic states. rev-vdW-DF2's also tested for a magnet, and the other methods have spin only where it found one. Free molecules and solids were relaxed in rev-vdW-DF2 too, in cells and meshes of their own, and each method has one cutoff for them and the slab. Atoms count as bonded within 1.22 times the sum of their covalent radii plus 0.1 Å, and hollows of different stacking aren't told apart. Wavenumbers are with the slab held still, so by the reduced mass the stretch of a bond to one of its atoms is too low, by up to about half where that atom is much the lighter.", "search": "The learned potential PET-MAD relaxed 40 starts, which were made by docking it at random sites. It then tried 16 changes to the lowest. Another learned potential relaxed 48 more starts. DFT relaxed 2 of the proposed structures.", "known_errors": ["Against 9 binding energies of H, O and small molecules on Ru, Rh and Ir, derived from measurements, the mean absolute error was 0.33 eV (29% of the mean size) in rev-vdW-DF2, 0.49 (43%) in r²SCAN+rVV10, 0.33 (29%) in optB88-vdW and 0.29 (25%) in RPBE. In rev-vdW-DF2, all of them were too strong. RPBE's error is mostly that of NH₃ and two alkanes, which it binds too weakly or not at all. In rev-vdW-DF2, 7 differences between them of over 0.2 eV (0.61 on average) were 25% off, and 100% had the right sign. So rev-vdW-DF2 missed our pass mark (0.2 eV and 25%, with differences under 50% off and 85% right in sign). Trends between faces are barely tested. No measured case had a halogen, a precursor or a large ligand, or was on Mo or a compound.", "No measured case had B, Si, P, a bare cluster or a C–C scission, and the error in an energy of formation grows with each atom.", "A random 75 early fragments were searched again, about three times as hard and from another seed. In rev-vdW-DF2 that found a state over 0.1 eV lower (3% of a mean formation energy) in 6 of them, by at most 0.8 eV. The larger ones among them had had about 50 to 65 starts on PET-MAD, where later ones have 112."], "formation_energy_eV": {"reaction": "CH4(g) + SiH4(g) → SiC* + 4 H2(g)", "rev-vdW-DF2": 0.97, "r²SCAN+rVV10": 1.3, "optB88-vdW": 1.12, "RPBE": 1.62, "range": "0.65 eV, 52% of their mean size (0.33 eV without RPBE)", "signs": "agree"}, "in_rev-vdW-DF2": {"bonded": "C to 2 Si and 2 Ti; Si to 2 Si and 2 Ti", "bonds_to_the_slab_Å": {"C1–Si(s)": [1.88, 1.9], "C1–Ti(s)": [2.26, 2.27], "Si2–Si(s)": [2.49, 2.51], "Si2–Ti(s)": [2.79, 2.81]}, "own_bonds_Å": {"C1–Si2": 1.9}, "bader_charge_e": -1.9, "bader_charges_e": {"C1": -2.45, "Si2": 0.55}, "work_function_eV": {"clean": 4.68, "with_it": 4.69}, "d_band_centre_of_the_bonded_atoms_when_clean_eV": 1.1, "largest_move_of_a_slab_atom_Å": 0.42, "wavenumbers_cm-1": "192 227 259 388 660 689", "poses_and_their_eV_above_it_on_the_structures_mesh": [["C to 2 Si and 2 Ti; Si to 2 Si and 2 Ti", 0.0], ["C to 2 Si and 2 Ti; Si to 3 Si and 2 Ti", 0.51]], "structure_Å": "C1 0.00 0.00 0.11; Si2 1.76 0.15 0.80; Ti(s) 0.96 0.59 -1.86; Ti(s) -1.99 -0.16 -0.97; Si(s) -0.03 -1.71 -0.66; Si(s) -0.60 1.80 0.16; Ti(s) 3.87 -0.17 -1.00; Si(s) 2.68 2.11 -0.42; Si(s) 2.49 -2.13 0.05"}, "run_times": ["a search for a fragment's poses with the learned potential PET-MAD (74 atoms): 165 s on 16 vCPUs (Intel Xeon).", "relaxations with a learned potential, and not DFT (74 atoms): 6 s on one shared H100.", "rev-vdW-DF2 relaxation of a slab, 3 runs (72 to 74 atoms): 25 to 267 s each on 16 vCPUs (AMD EPYC, Intel Xeon).", "rev-vdW-DF2 single point on a slab, with a search for lower electronic states, 3 runs (72 to 74 atoms): 29 to 614 s each on 16 vCPUs (AMD EPYC, Intel Xeon).", "r²SCAN+rVV10 single point on a slab, with a search for lower electronic states, 2 runs (72 to 74 atoms): 82 to 90 s each on 16 vCPUs (AMD EPYC).", "optB88-vdW single point on a slab, with a search for lower electronic states, 2 runs (72 to 74 atoms): 30 to 144 s each on 16 vCPUs (AMD EPYC, Intel Xeon).", "RPBE single point on a slab, with a search for lower electronic states, 2 runs (72 to 74 atoms): 27 to 35 s each on 16 vCPUs (AMD EPYC, Intel Xeon).", "rev-vdW-DF2 force constants of an adsorbate by finite differences in the DFT code (74 atoms): 170 s on 16 vCPUs (Intel Xeon)."]}